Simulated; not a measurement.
{"formula": "Ba3Ta2Se9", "space_group": "P2_1/c", "property": "relaxed structure and ground state", "method": {"name": "HSEsol", "program": "dft", "in_general": "The crystal is relaxed with density functional theory in a plane-wave PAW code, using HSEsol, a hybrid of PBEsol with a quarter of exact exchange at short range, with spin. DFT starts from a learned potential's guess (PET-MAD or PET-OMat) where that lies near the starting structure, and from the starting structure too where the guess goes far. A few collinear magnetic orders are tried wherever a moment survives, and the relaxation keeps the starting symmetry unless such an order lowers it. All this is at 0 K, for perfectly ordered crystals, without zero-point energy, spin–orbit coupling, a Hubbard U or long-range dispersion forces. Here r²SCAN relaxes each crystal first and searches its magnetic orders. HSEsol then relaxes it again on a coarser k-mesh, and its energy is corrected to the usual mesh by the change that r²SCAN shows between the two. In HSE06, where we tested it, that leaves an error of about 2 meV per atom in an insulator, and up to 20 in a metal. Where both functionals give a crystal no moments and a gap of over 0.15 eV, and r²SCAN shows that the coarser mesh displaces its structure, that is corrected in the same way."}, "values": {"volume_Å3_per_atom": 27.94, "density_g_per_cm3": 6.3, "formation_energy_eV_per_atom": -1.465, "magnetic_order": "none"}, "structure": {"cell": {"a": 7.285, "b": 12.375, "c": 17.505, "beta": 97.5}, "sites": [["Ba", "4e", 0.2326, 0.0934, 0.0824], ["Ba", "4e", 0.2426, 0.057, 0.4213], ["Ba", "4e", 0.2518, 0.7462, 0.7448], ["Ta", "4e", 0.2176, 0.0576, 0.85], ["Ta", "4e", 0.2714, 0.0685, 0.6557], ["Se", "4e", -0.0011, 0.0271, 0.2515], ["Se", "4e", 0.0138, 0.6461, 0.5833], ["Se", "4e", 0.0009, 0.1883, 0.617], ["Se", "4e", 0.2017, 0.5866, 0.0744], ["Se", "4e", 0.2408, 0.2309, 0.7582], ["Se", "4e", 0.3213, 0.579, 0.4407], ["Se", "4e", 0.4507, 0.2151, 0.8793], ["Se", "4e", 0.4937, 0.5081, 0.2631], ["Se", "4e", 0.487, 0.161, 0.5846]], "relaxed_in": "HSEsol", "starting_structure": "a measured one from the Crystallography Open Database", "before_relaxation": {"space_group": "P2_1/c", "cell": {"a": 7.358, "b": 12.374, "c": 17.593, "beta": 97.36}, "sites": [["Ba", "4e", 0.2377, 0.0887, 0.084], ["Ba", "4e", 0.2449, 0.0703, 0.4203], ["Ba", "4e", 0.246, 0.7416, 0.7472], ["Ta", "4e", 0.2196, 0.0565, 0.8505], ["Ta", "4e", 0.2747, 0.0656, 0.6539], ["Se", "4e", 0.0017, 0.025, 0.2511], ["Se", "4e", 0.0022, 0.6521, 0.582], ["Se", "4e", 0.0106, 0.1902, 0.6153], ["Se", "4e", 0.2022, 0.5868, 0.0711], ["Se", "4e", 0.256, 0.2295, 0.7588], ["Se", "4e", 0.3127, 0.5838, 0.4398], ["Se", "4e", 0.4675, 0.2045, 0.8821], ["Se", "4e", 0.4916, 0.5177, 0.2596], ["Se", "4e", 0.4952, 0.1578, 0.585]]}}, "measured": ["Measured at an unlisted temperature: a = 7.358 Å, b = 12.374 Å, c = 17.593 Å and β = 97.36° (Chung and Lee, Inorganic Chemistry, 2013; COD 4337480). The relaxed volume is 1.5% smaller. In the measured cell, the relaxed fractional coordinates put every atom within 0.19 Å of its measured place."], "notes_on_the_results": {"notes": ["Relaxed Ba₃Ta₂Se₉: space group P2_1/c, 56 atoms in the primitive cell, 27.94 Å³ per atom, 6.30 g/cm³", "Neighbours: Ba1 has 10 Se at 3.27 to 4.01 Å [2 more Se at 4.35 to 4.47 Å]. Ba2 has 11 Se at 3.26 to 4.12 Å and 2 Ta at 4.09 and 4.11 Å [1 more Se at 4.37 Å]. Ba3 has 12 Se at 3.29 to 4.03 Å [distorted BaSe₁₂ anticuboctahedron]. Ta1 and Ta2 have 6 Se at 2.37 to 2.96 Å [TaSe₆ octahedron, uneven bonds, angles 55 to 107°]. Se1 has 2 Ta at 2.45 and 2.96 Å (79° apart) and 4 Ba at 3.28 to 3.86 Å. Se2 and Se4 have 1 Ta at 2.40 to 2.43 Å and 4 Ba (3 at 3.26 to 3.61 and 1 at 4.06 to 4.12 Å). Se3 has 1 Ta at 2.49 Å, 1 Se at 2.88 Å (Ta–Se–Se 60°) and 3 Ba (1 at 3.28, 1 at 3.30 and 1 at 3.54 Å). Se5 has 2 Se at 2.45 and 2.88 Å, 2 Ta at 2.70 and 2.72 Å and 4 Ba at 3.59 to 3.88 Å. Se6 has 1 Ta at 2.37 Å and 4 Ba (2 at 3.33 to 3.40 and 2 at 4.01 to 4.03 Å). Se7 has 1 Se at 2.45 Å, 1 Ta at 2.59 Å (Se–Se–Ta 65°) and 2 Ba at 3.29 and 3.33 Å. Se8 has 2 Ta at 2.50 and 2.80 Å (82° apart) and 4 Ba at 3.32 to 4.01 Å. Se9 has 1 Ta at 2.42 Å and 4 Ba at 3.35 to 3.56 Å. The shortest Ta–Ta distance is 3.48 Å.", "DFT ends in this structure both from the starting structure and from a learned potential's guess. Those two relaxations were in r²SCAN, from whose result HSEsol went on.", "Formation energy: −1.465 eV per atom, from bcc Ba (space group Im-3m), bcc Ta (space group Im-3m) and trigonal Se (space group P3_121).", "Magnetism: no moments.", "r²SCAN had relaxed the crystal to 29.36 Å³ per atom.", "Band gap (HSEsol): no result, since the search for the band edges couldn't be completed."]}, "run_times": {"this_calculation": ["The learned potential PET-MAD, first guess at the structure, which DFT may not use (56 atoms): 14 s on 4 vCPUs (AMD EPYC).", "r²SCAN single point, 4 runs (56 atoms): from 36 s (2 k-points) to 5.2 min (30 k-points) on 4 vCPUs, summing to 12 min.", "r²SCAN single point, 2 runs (56 atoms): 11 s (2 k-points) and 29 s (6 k-points, spin-polarised) on 16 vCPUs (AMD EPYC).", "r²SCAN single point (56 atoms, 30 k-points): 4 s on one H100 GPU.", "r²SCAN relaxation, 2 runs (56 atoms, 10 steps): 67 s (6 k-points) and 3.8 min (30 k-points) on 16 vCPUs (Intel Xeon).", "r²SCAN relaxation, 2 runs (56 atoms): 88 s (2 k-points, 10 steps) and 92 s (4 k-points, 8 steps) on 4 vCPUs (AMD EPYC 9R45).", "HSEsol relaxation (56 atoms, 2 k-points, 11 steps): 1.8 h on 32 vCPUs (Intel Xeon).", "HSEsol single point (56 atoms, 2 k-points): 5.0 min on 32 vCPUs (AMD EPYC).", "r²SCAN single point with band energies, 2 runs (56 atoms, 8 k-points): 22 s (bands at 5 k-points) and 78 s (bands at 33 k-points) on 16 vCPUs.", "HSEsol single point with band energies, unfinished (56 atoms, 4 k-points, bands at 2 k-points): 10 h on 32 vCPUs (AMD EPYC).", "Together these used 384 vCPU-hours and 4 s of an H100."]}}